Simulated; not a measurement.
{"formula": "Ti3Ni2Ir", "space_group": "Cmmm", "property": "Bader charges", "method": {"name": "r²SCAN, with Bader's analysis of the density", "program": "our DFT code", "known_error": "In our tests on over 100 crystals, our DFT code's and VASP's mean charges of an element differed by 0.01 e in the median, and by about 0.3 e at most, in perchlorates, where our DFT code's match a calculation with all the electrons."}, "notes": ["Sites are numbered by element in the order of the structure's list, and are given only where an element's atoms differ by 0.05 e or more.", "A Bader charge is not an oxidation state: in a salt it's usually smaller, and in an alloy it also counts how the atoms share the space.", "Our own script averages the atoms' charges, and gives any maximum of the density on a bond between two like atoms of a non-metal or metalloid to those atoms.", "Electrons between the atoms, as in an electride, count as an atom's unless the density has a maximum there.", "The values leave out spin–orbit coupling."], "caution": "The crystal's structure or ground state is in some doubt; see the notes after the results.", "values": {"mean_charges_e": {"Ti": 1.4, "Ni": -1.2, "Ir": -1.8}, "charges_of_unlike_sites_e": {"Ti1": 1.46, "Ti2": 1.36}, "mean_basin_volumes_Å3": {"Ti": 9.8, "Ni": 16.4, "Ir": 21.3}}, "structure": {"cell": {"a": 4.312, "b": 13.231, "c": 2.923}, "sites": [["Ti", "2a", 0, 0, 0], ["Ti", "4i", 0, 0.3245, 0], ["Ni", "4j", 0, 0.1491, 0.5], ["Ir", "2c", 0.5, 0, 0.5]], "relaxed_in": "r²SCAN", "starting_structure": "a calculated one from the Alexandria database"}, "ground_state": {"method": "r²SCAN", "program": "our DFT code", "energy_above_hull_meV_per_atom": 36, "magnetic_order": "antiferromagnetic", "kind_of_order_is_decided_in_this_method": false}, "notes_on_the_results": {"notes": ["The remaining notes are on the crystal's structure and ground state.", "The magnetic order is undecided, since the lowest states are too close to rank with confidence. Only some starts reach its moments, and DFT often gives such a metal moments that the real one lacks, so this one's may not be real."]}, "run_times": {"this_property": ["Our DFT code, r²SCAN single point with Bader charges (12 atoms, 528 k-points, spin-polarised): 68 s on 16 vCPUs (AMD EPYC)."]}}